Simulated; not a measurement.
{"film": "amorphous InGaZnO₄ of low density (4.75 g/cm³)", "defect": "an oxygen vacancy", "method": "Plane-wave PAW DFT in VASP 6.6.1, with the potentials In_d, Ga_d_GW, Zn, O and H, at 450 eV, in a periodic amorphous cell of about 72 metal atoms, made self-consistent at the one k-point (¼, ¼, ¼). Each run begins with a rough one in PBEsol, which in a charged cell gives a BRMIX warning, as it starts from neutral atoms. Every run is a single point at a structure that r²SCAN relaxed in our DFT code, in a cell that a learned potential had quenched. A defect's structure is a minimum from a search about one site. It needn't be the lowest there, nor its charge the stable one. The cell has one defect for about 100 O, and a uniform background cancels any charge. Its O are matched to the perfect film's by the least movement, which also names any vacant site, and a distance from the defect is from the nearest of that site and its H. r²SCAN and LAK are meta-GGAs, and HSE06 is a screened hybrid. A shift is a core electron's binding energy, as XPS sees it, less its element's mean in the perfect cell. An initial-state shift has no hole, and is that of the depth of r²SCAN's 1s level, for the metals too. A shift with the hole comes from the cost in total energy of taking an electron from one atom's O 1s, In 3d, Ga 2p or Zn 2p shell and out of the cell, while the valence electrons relax, without spin, and the atoms and the other core electrons are held. That cost less the 1s level's depth is set against its mean over eight O, or two atoms of that metal, drawn at random from the perfect cell, and the difference is added to the initial-state shift. A defect's cell is aligned with the perfect one on the levels of the half of the atoms that lie furthest from the defect. The atoms described are any hydroxyl's O, the nearest metal to any H on metal and, where electrons are trapped, the nearby metal or pair of metals whose spheres gain most s electrons in r²SCAN. Beside an H, those must also match the metals that hold the electrons in our DFT code. If that leaves no O or no metal, the most changed one is added, which is that within 4 Å whose 1s level the defect moves most, up or down. In, Ga and Zn count as bonded to O within 2.65, 2.35 and 2.5 Å, and to H within 2.45, 2.2 and 2.25, and H to O within 1.3.", "film's_making": "The film is modelled by 8 cubic, periodic and stoichiometric cells of 168 atoms, with no surface and no hydrogen of their own. A learned potential cooled each from a melt, at 10 K/ps from 1,900 to 700 K, in a swollen box that it then released, which left it less dense, with wider voids. r²SCAN relaxed the cells to zero pressure, though a cube keeps a shear stress of about 1 GPa, and aged them: it put a vacancy (neutral, and +2) or a proton at each O, or a hydride beside each metal atom, relaxed, undid that and relaxed again, and kept any form that was over 0.04 eV lower with no O–O or metal–metal bond. A wider search can still find lower ones. A sputtered or ALD film isn't made so, and its structure may differ.", "known_errors": "An initial-state shift can have the wrong sign beside a defect: in our first 450 or so defects, r²SCAN's hole added 0.4 to 1.0 eV at a hydroxyl, and took 0.3 to 1.0 eV from a metal with trapped electrons, 0.2 ± 0.1 from a hydride's metal and 0.1 ± 0.2 from an O beside a vacancy. Beside a charged defect that was alone, with no free carriers, the shifts would be roughly 0.2 eV higher for each positive charge and lower for each negative one, which can be 100% of them, and that isn't added. The few drawn atoms leave the zero of the shifts with a hole unsure by about 0.04 eV, or 8% of a shift of 0.5 eV. In five defects' cells, a cutoff of 600 eV or four k-points moved r²SCAN's shifts by at most 0.01 eV, or 2% of their mean size. Between gases, such shifts were within about 5% of those of PySCF with all electrons, though each metal had only two or three gases. No larger cell was tried, and no second code has repeated a film.", "lab_check": "Against hydroxyls' measured O 1s shifts in eight crystalline hydroxides and oxyhydroxides, r²SCAN's were 14% (0.16 eV) off on average, mostly too small, which passes our bar of 25%. LAK's and HSE06's were 12% off. In amorphous InGaZnO₄, ZnGa₂O₄ and ZnAl₂O₄, seven separations of O 1s from a metal's line, less the same in that metal's own oxide, were 92% (0.23 eV) off in r²SCAN, which misses that bar, though the sources themselves scatter by 0.1 to 0.3 eV. The shifts of metal–metal bonds in GaSe and InSe had the right sign and were 33% too small, but are too few for a test. No shift at a vacancy or a hydride was checked.", "series": "XPS shifts: oxygen vacancies in amorphous InGaZnO₄ of low density (4.75 g/cm³)", "cell": {"name": "cell 1, site 143", "atoms_with_no_defect": "In24 Ga24 Zn24 O96", "side_Å": 13.92, "film's_density_g/cm³": 4.75}, "charge": "0", "metals_about_the_vacant_site_in_the_perfect_film": "In3", "atoms_within_4_Å_of_the_defect_or_described_below,_by_their_numbers_in_this_cell,_xyz_in_Å": "the vacant site: 0.00 0.00 0.00; In 14: -0.12 0.98 -1.59; In 22: -0.94 1.17 1.25; O 161: -2.12 -0.53 1.25; O 98: -1.87 -1.09 -1.98; In 19: -2.26 -2.03 -0.11; O 137: 0.53 -0.53 -2.95; O 132: 1.57 2.30 -1.60; Zn 62: 2.86 1.64 -0.44; O 124: 0.41 2.95 1.81; O 82: -2.33 2.58 0.41; O 72: -0.86 -3.40 -0.93; In 7: -0.40 -2.39 -2.72; O 121: -1.48 2.54 -2.28; O 123: 3.15 1.61 1.41; O 101: 3.23 -1.79 -1.37; O 105: -1.60 1.64 3.28", "atoms": [{"line": "O 1s of atom 121", "is": "the most changed O within 4 Å", "neighbours_(and_how_many_O_each_metal_has)": "Ga at 1.83 Å (4 O), Zn at 1.98 Å (4 O), In at 2.18 Å (3 O)", "from_the_defect_Å": 3.72, "in_the_perfect_film": "Ga at 1.85 Å (4 O), Zn at 2.00 Å (4 O), In at 2.11 Å (5 O)", "moved_from_there_Å": 0.15, "initial-state_shift_in_r²SCAN_eV": -0.35, "of_which_the_change_from_the_perfect_film_eV": -0.26, "shift_with_the_hole_eV": {"r²SCAN": -0.51, "LAK": -0.51, "HSE06": -0.58}}, {"line": "In 3d of atom 14", "is": "a metal with a share of the trapped electrons", "neighbours": "O at 2.14, 2.14 and 2.18 Å; nearest metal In at 2.96 Å", "from_the_defect_Å": 1.87, "in_the_perfect_film": "O at 2.10, 2.11, 2.11, 2.12 and 2.52 Å; nearest metal Ga at 3.20 Å", "moved_from_there_Å": 0.38, "s_electrons_gained_in_r²SCAN": 0.13, "initial-state_shift_in_r²SCAN_eV": 0.06, "of_which_the_change_from_the_perfect_film_eV": 0.07, "shift_with_the_hole_eV": {"r²SCAN": -0.6, "LAK": -0.58, "HSE06": -0.67}}, {"line": "In 3d of atom 22", "is": "a metal with a share of the trapped electrons", "neighbours": "O at 2.07, 2.15, 2.19 and 2.30 Å; nearest metal In at 2.96 Å", "from_the_defect_Å": 1.95, "in_the_perfect_film": "O at 2.04, 2.14, 2.14, 2.14 and 2.21 Å; nearest metal Zn at 2.99 Å", "moved_from_there_Å": 0.31, "s_electrons_gained_in_r²SCAN": 0.08, "initial-state_shift_in_r²SCAN_eV": -0.04, "of_which_the_change_from_the_perfect_film_eV": 0.22, "shift_with_the_hole_eV": {"r²SCAN": -0.66, "LAK": -0.67, "HSE06": -0.73}}], "other_atoms_within_4_Å": {"columns": "the atom (and its neighbours), its distance from the defect in Å, its initial-state shift in r²SCAN, and the change in that from the perfect film, in eV", "rows": ["O 161 (In2Zn) 2.52 -0.39 0.12", "O 98 (In3, was In4) 2.93 0.03 -0.09", "In 19 (5 O) 3.04 0.01 -0.02", "O 137 (In3) 3.05 -0.25 -0.18", "O 132 (InZn2) 3.21 -0.33 -0.10", "Zn 62 (3 O) 3.33 0.66 0.10", "O 124 (In2GaZn) 3.48 0.30 -0.26", "O 82 (In2Ga) 3.50 -0.16 -0.23", "O 72 (In2Ga) 3.63 -0.17 -0.16", "In 7 (5 O) 3.65 -0.21 -0.13", "O 123 (InGaZn) 3.81 0.37 0.03", "O 101 (In2Ga) 3.94 -0.11 -0.01", "O 105 (InZn2) 4.00 -0.43 -0.03"]}, "initial-state_shifts_in_r²SCAN_of_the_cell's_95_O": {"mean_change_from_the_perfect_film_of_the_11_within_4_Å_eV": -0.11, "greatest_eV": {"here": 1.12, "at_the_same_sites_in_the_perfect_film": 1.22}, "number_over_+0.8_eV": {"here": 3, "at_the_same_sites_in_the_perfect_film": 2}}, "mean_seconds_for_one_hole_on_16_vCPUs,_with_the_last_two_starting_from_r²SCAN's_orbitals": {"the start in PBEsol": 255, "r²SCAN": 376, "LAK": 377, "HSE06": 2114}, "run_times": ["r²SCAN ground state, with core levels and field gradients, in VASP, 2 runs (167 to 168 atoms): 533 to 685 s each on 16 vCPUs (AMD EPYC, Intel Xeon).", "single points with a core hole in r²SCAN, then LAK, then HSE06, in VASP, 3 runs (167 atoms): 2,688 to 3,405 s each on 16 vCPUs (AMD EPYC, Intel Xeon).", "LAK ground state, with core levels and field gradients, in VASP (167 atoms): 788 s on 16 vCPUs (Intel Xeon).", "HSE06 ground state, with core levels and field gradients, in VASP (167 atoms): 2,318 s on 16 vCPUs (AMD EPYC)."]}